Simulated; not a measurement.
{"formula": "Na3VOS3", "space_group": "Pnma", "property": "relaxed structure and formation energy", "method": {"name": "r²SCAN", "program": "dft", "known_error": "On compounds other than oxides and halides in our tests, it missed measured formation enthalpies by 0.06 eV per atom and volumes by 1.6% on average. Its competing phases and elements may have used any of our builds. Put on one zero, their energies agreed within 0.13 meV per atom in nine of ten, but about one magnetic run in fifty ended in another state."}, "notes": ["A learned potential took the relaxation's first steps, and DFT finished it. No distortion of lower symmetry was looked for, except any that an order of spins or orbitals brings, so the crystal may be unstable against one.", "The hull is built from a list of measured and predicted phases of these elements, in the same method. Most of those were relaxed by a learned potential and then loosely by DFT, which in a few left the potential's cell as it was.", "In our tests the cohesive energies of 22 transition metals missed by 0.4 eV per atom on average, and a compound carries its elements' errors in proportion.", "A label such as Na1 counts that element's sites, in the structure's order.", "The formation energy is relative to bcc Na, bcc V, O₂ molecules and orthorhombic S₈.", "In our tests on thirteen oxides of pentavalent V, the gap in r²SCAN was from 13% narrower than the measured one to 30% wider, and more often wider."], "structure": {"cell": {"a": 5.881, "b": 9.645, "c": 11.858}, "sites": [["Na", "4c", 0.2369, 0.25, 0.1314], ["Na", "8d", 0.2516, 0.0439, 0.8706], ["V", "4c", 0.1544, 0.25, 0.5467], ["O", "4c", 0.3731, 0.25, 0.9483], ["S", "4c", 0.25, 0.25, 0.3687], ["S", "8d", 0.2302, 0.5601, 0.1256]], "relaxed_in": "r²SCAN", "before_relaxation": {"source": "a measured one from the Crystallography Open Database", "space_group": "Pnma", "cell": {"a": 5.895, "b": 9.628, "c": 11.866}, "sites": [["Na", "4c", 0.2392, 0.25, 0.1324], ["Na", "8d", 0.2491, 0.0446, 0.8697], ["V", "4c", 0.1573, 0.25, 0.5473], ["O", "4c", 0.3754, 0.25, 0.9481], ["S", "4c", 0.2543, 0.25, 0.3692], ["S", "8d", 0.2287, 0.561, 0.1263]]}}, "values": {"formation_energy_eV_per_atom": -1.572, "energy_above_hull_meV_per_atom": 0, "cohesive_energy_eV_per_atom": 4.02, "band_gap_eV": 2.12, "gap_is_direct": false, "least_direct_gap_eV": 2.23, "density_g_per_cm3": 2.29, "volume_Å3_per_atom": 21.02, "magnetic_order": "none", "dimensions_of_bonding": 3, "is_polar": false, "nearest_neighbours_Å": {"V–O": 1.66, "V–S": 2.17, "Na–O": 2.3}, "neighbours": {"Na1": "1 O at 2.31 Å and 5 S at 2.81 to 3.02 Å [NaOS₅ octahedron, angles 70 to 110°]", "Na2": "1 O at 2.30 Å and 5 S at 2.84 to 3.19 Å [NaOS₅ octahedron, uneven bonds, angles 69 to 110°]", "V": "1 O at 1.66 Å and 3 S (2 at 2.17 and 1 at 2.18 Å) [VOS₃ tetrahedron, angles 107 to 115°]", "O": "1 V at 1.66 Å and 3 Na (2 at 2.30 and 1 at 2.31 Å)", "S1": "1 V at 2.18 Å and 5 Na at 2.81 to 3.02 Å", "S2": "1 V at 2.17 Å and 5 Na at 2.84 to 3.19 Å"}, "shortest_distances_of_other_pairs_Å": {"Na–V": 3.24, "Na–Na": 3.68}, "lowest_mixture_of_other_formulas": [{"formula": "Na3VS4", "space_group": "P-42_1c", "share_of_atoms": 0.5, "formation_energy_eV_per_atom": -1.249, "structure_is_from": "the Materials Project"}, {"formula": "Na3VO2S2", "space_group": "Pbca", "share_of_atoms": 0.5, "formation_energy_eV_per_atom": -1.843, "structure_is_from": "the Materials Project"}], "energy_above_that_mixture_meV_per_atom": -26}, "measured": ["Measured at an unlisted temperature: a = 5.895 Å, b = 9.628 Å and c = 11.866 Å (Zeitschrift für Naturforschung B 60, 479, 2005; COD 7222499). The relaxed volume is 0.1% smaller. In the measured cell, the relaxed fractional coordinates put every atom within 0.03 Å of its measured place.", "Measured: volume 21.05 Å³/atom (diffraction)."], "notes_on_the_results": {"notes": ["Through its 1 O and 5 S, Na1 shares edges with 10 Na and 1 V, and corners with 2 Na (Na–S–Na 180°) and 4 V. Through its 1 O and 5 S, Na2 shares edges with 8 Na and 2 V, and corners with 6 Na (Na–O/S–Na 119 to 179°) and 2 V. Through its 1 O and 3 S, V shares edges with 5 Na, and corners with 8 Na.", "Another structure of this formula, a measured one (COD 9007959) in space group Cmc2_1, is level with the crystal, and has nearly the same volume.", "The relaxed crystal is itself among the listed phases, one from the Materials Project, and the Materials Project or the COD lists a sample in its space group.", "No moments survive from a start with parallel spins.", "The band gap is indirect, from Γ to the zone-boundary point k = (0.5, 0, 0). The least direct gap lies at a point near k = (0.3, 0, 0). Here k is in the reciprocal axes of the conventional cell."]}, "run_times": {"relaxation_and_ground_state": ["The learned potential PET-OMat, first guess at the structure, which DFT may not use (32 atoms): 9 s on 4 vCPUs (Intel Xeon).", "r²SCAN single point (32 atoms, 16 k-points, spin-polarised): 31 s on 4 vCPUs (AMD EPYC).", "r²SCAN single point (32 atoms, 60 k-points): 12 s on 16 vCPUs (AMD EPYC).", "r²SCAN relaxation (32 atoms, 16 k-points, 7 steps): 14 s on 16 vCPUs (AMD EPYC).", "r²SCAN single point with band energies, 3 runs (32 atoms, 16 k-points): from 10 s (bands at 16 k-points) to 21 s (bands at 54 k-points) on 16 vCPUs (AMD EPYC), summing to 41 s.", "Together these used 21 vCPU-minutes."]}}